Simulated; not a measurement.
{"formula": "Fe2Co2Ge", "space_group": "R-3m", "property": "magnetic moments under pressure", "method": {"name": "r²SCAN, from cells of slightly less and more volume with the shape and atoms relaxed, at 0 K", "program": "dft", "known_error": "In our tests of r²SCAN on three strongly magnetic metals, the net moment's fall with pressure was within 12% of the measured one in two of them, but three times too small in YFe₂, and in 29 crystals whose d ln m/d ln V was 1 or more, another meta-GGA found no magnetic order in half, and typically differed by a factor of two in the rest."}, "notes": ["The remaining notes are on the crystal's structure and ground state.", "r²SCAN puts the magnetic metals Cr, Fe and Co too low in energy beside many of their compounds, so one that has been made can seem unstable, most of all where that element is among its competing phases.", "r²SCAN can give a metal moments that are too large, or that the real one lacks, and can choose the wrong order."], "values": {"log_moment_slope_with_log_volume": 0.57, "hydrostatic_bulk_modulus_GPa": 186}, "structure": {"cell": {"a": 4.004, "c": 12.559}, "sites": [["Fe", "6c", 0, 0, 0.2039], ["Co", "6c", 0, 0, 0.4009], ["Ge", "3a", 0, 0, 0]], "relaxed_in": "r²SCAN", "starting_structure": "a calculated one from the Alexandria database"}, "ground_state": {"method": "r²SCAN", "program": "dft", "energy_above_hull_meV_per_atom": 54, "magnetic_order": "ferromagnetic"}, "notes_on_the_results": {"notes": ["With 2% less and more volume (steps of 0.02 in ln V), and the shape and atoms relaxed, in the same magnetic order, the pressure changes by +3.93 and −3.50 GPa, which is a bulk modulus of 186 GPa. Each 1% of volume changes a by 0.32% and c by 0.36%.", "The integral of the spin density's size, which is 1.91 μB per atom, changes by −1.09% when squeezed and by +1.18% when stretched, so d ln m/d ln V is 0.57. The net moment changes by −0.078 and +0.090 μB per formula unit."]}, "run_times": {"this_property": ["r²SCAN relaxation in a fixed cell, 5 runs (5 atoms, 1,600 k-points, spin-polarised): from 10 s (1 step) to 15 s (3 steps) on 16 vCPUs (AMD EPYC), summing to 62 s."]}}